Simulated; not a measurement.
{"formula": "PrCuCd", "space_group": "P-62m", "property": "electric field gradients and quadrupole couplings", "method": {"name": "r²SCAN", "program": "our DFT code", "known_error": "In our tests on 74 crystals, 83 quadrupole couplings of various elements lay typically 10% from the measured ones, and within 25% four times in five, though small ones can be far off."}, "notes": ["The gradients are for atoms at rest. Vzz is the tensor's principal value of largest size. A coupling is the size of eQVzz/h, for the isotope's tabulated quadrupole moment Q (Stone, IAEA, INDC(NDS)-0833, 2021). A site's number counts its element's sites in the structure's order.", "In our tests on five metals of lanthanides with 4f in the core, each relaxed in both codes, our DFT code's and VASP's gradients at atoms other than the lanthanide and Pt differed by up to a quarter, and small ones and their asymmetries by more.", "Any hyperfine field from the 4f moments of Pr is left out.", "The remaining notes are on the crystal's structure and ground state.", "Pr is calculated as trivalent, with its 4f electrons held in the core, so their moment and levels are left out. Its PAW file is pslibrary's, regenerated with an added f projector that was set by agreement with VASP."], "caution": "Some of these results are doubtful; see the notes after them.", "values": {"sites": {"Pr": {"Vzz_1e21_V_per_m2": null}, "Cu1": {"Vzz_1e21_V_per_m2": -0.34, "asymmetry": 0.0, "Vzz_axis": "along c", "isotope": "63Cu", "quadrupole_coupling_size_MHz": 1.79, "highest_NQR_line_MHz": 0.897}, "Cu2": {"Vzz_1e21_V_per_m2": 4.06, "asymmetry": 0.0, "Vzz_axis": "along c", "isotope": "63Cu", "quadrupole_coupling_size_MHz": 21.6, "highest_NQR_line_MHz": 10.8}, "Cd": {"Vzz_1e21_V_per_m2": 0.92, "asymmetry": 0.35}}}, "structure": {"cell": {"a": 7.597, "c": 4.066}, "sites": [["Pr", "3f", 0.4144, 0, 0], ["Cu", "1a", 0, 0, 0], ["Cu", "2d", "1/3", "2/3", 0.5], ["Cd", "3g", 0.7576, 0, 0.5]], "relaxed_in": "r²SCAN", "starting_structure": "a calculated one from the Materials Project"}, "ground_state": {"method": "r²SCAN", "program": "our DFT code", "energy_above_hull_meV_per_atom": 17, "magnetic_order_without_4f_moments": "none"}, "notes_on_the_results": {"notes": ["In 10²¹ V/m², Vzz comes out as +1.22 (asymmetry 0.32) at Pr. That isn't given as a value, since the 4f electrons are frozen as a round shell, which leaves out their own gradient.", "At Cu1, a coarser mesh of k-points changes the gradient by 16%.", "By Löwdin's projections, Cu1's d orbitals hold 9.80 electrons, and dxy + dx²−y² − (dxz + dyz)/2 − dz² is −0.01, with z along the axis of Vzz; Cu2's d orbitals hold 9.73 electrons, and dxy + dx²−y² − (dxz + dyz)/2 − dz² is +0.02, with z along the axis of Vzz. These counts move charge from anions to cations, so they compare only between sites with like neighbours, and to about 0.03 electron. A positive imbalance makes Vzz more positive, but uneven p orbitals, which aren't counted, often outweigh it.", "At Cd, a coarser mesh of k-points may change the gradient by up to a quarter, or by 0.04 × 10²¹ V/m² where it is small."]}, "run_times": {"this_property": ["Our DFT code, r²SCAN single point with electric field gradients (9 atoms, 2,420 k-points): 34 s on 16 vCPUs (AMD EPYC).", "Our DFT code, r²SCAN single point with electric field gradients (9 atoms, 1,296 k-points): 80 s on 4 vCPUs (AMD EPYC).", "Our DFT code, r²SCAN single point (9 atoms, 588 k-points): 56 s on 4 vCPUs (AMD EPYC).", "Together these used 18 vCPU-minutes."]}}